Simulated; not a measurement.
{"film": "amorphous Ga₂O₃", "defect": "one H in an oxygen vacancy", "method": "Plane-wave PAW DFT in VASP 6.6.1, with the potentials In_d, Ga_d_GW, Zn, O and H, at 450 eV, in a periodic amorphous cell of about 72 metal atoms, made self-consistent at the one k-point (¼, ¼, ¼). Each run begins with a rough one in PBEsol, which in a charged cell gives a BRMIX warning, as it starts from neutral atoms. Every run is a single point at a structure that r²SCAN relaxed in our DFT code, in a cell that a learned potential had quenched. A defect's structure is a minimum from a search about one site. It needn't be the lowest there, nor its charge the stable one. The cell has one defect for about 100 O, and a uniform background cancels any charge. Its O are matched to the perfect film's by the least movement, which also names any vacant site, and a distance from the defect is from the nearest of that site and its H. r²SCAN and LAK are meta-GGAs, and HSE06 is a screened hybrid. A shift is a core electron's binding energy, as XPS sees it, less its element's mean in the perfect cell. An initial-state shift has no hole, and is that of the depth of r²SCAN's 1s level, for the metals too. A shift with the hole comes from the cost in total energy of taking an electron from one atom's O 1s, In 3d, Ga 2p or Zn 2p shell and out of the cell, while the valence electrons relax, without spin, and the atoms and the other core electrons are held. That cost less the 1s level's depth is set against its mean over eight O, or two atoms of that metal, drawn at random from the perfect cell, and the difference is added to the initial-state shift. A defect's cell is aligned with the perfect one on the levels of the half of the atoms that lie furthest from the defect. The atoms described are any hydroxyl's O, the nearest metal to any H on metal and, where electrons are trapped, the nearby metal or pair of metals whose spheres gain most s electrons in r²SCAN. Beside an H, those must also match the metals that hold the electrons in our DFT code. If that leaves no O or no metal, the most changed one is added, which is that within 4 Å whose 1s level the defect moves most, up or down. In, Ga and Zn count as bonded to O within 2.65, 2.35 and 2.5 Å, and to H within 2.45, 2.2 and 2.25, and H to O within 1.3.", "film's_making": "The film is modelled by 8 cubic, periodic and stoichiometric cells of 180 atoms, with no surface and no hydrogen of their own. A learned potential cooled each from a melt, at 10 K/ps from 1,900 to 700 K, at no pressure. r²SCAN relaxed the cells to zero pressure, though a cube keeps a shear stress of about 1 GPa, and aged them: it put a vacancy (neutral, and +2) or a proton at each O, or a hydride beside each metal atom, relaxed, undid that and relaxed again, and kept any form that was over 0.04 eV lower with no O–O or metal–metal bond. A wider search can still find lower ones. A sputtered or ALD film isn't made so, and its structure may differ.", "known_errors": "An initial-state shift can have the wrong sign beside a defect: in our first 450 or so defects, r²SCAN's hole added 0.4 to 1.0 eV at a hydroxyl, and took 0.3 to 1.0 eV from a metal with trapped electrons, 0.2 ± 0.1 from a hydride's metal and 0.1 ± 0.2 from an O beside a vacancy. Beside a charged defect that was alone, with no free carriers, the shifts would be roughly 0.2 eV higher for each positive charge and lower for each negative one, which can be 100% of them, and that isn't added. The few drawn atoms leave the zero of the shifts with a hole unsure by about 0.04 eV, or 8% of a shift of 0.5 eV. In five defects' cells, a cutoff of 600 eV or four k-points moved r²SCAN's shifts by at most 0.01 eV, or 2% of their mean size. Between gases, such shifts were within about 5% of those of PySCF with all electrons, though each metal had only two or three gases. No larger cell was tried, and no second code has repeated a film.", "lab_check": "Against hydroxyls' measured O 1s shifts in eight crystalline hydroxides and oxyhydroxides, r²SCAN's were 14% (0.16 eV) off on average, mostly too small, which passes our bar of 25%. LAK's and HSE06's were 12% off. In amorphous InGaZnO₄, ZnGa₂O₄ and ZnAl₂O₄, seven separations of O 1s from a metal's line, less the same in that metal's own oxide, were 92% (0.23 eV) off in r²SCAN, which misses that bar, though the sources themselves scatter by 0.1 to 0.3 eV. The shifts of metal–metal bonds in GaSe and InSe had the right sign and were 33% too small, but are too few for a test. No shift at a vacancy or a hydride was checked.", "series": "XPS shifts: single H atoms in oxygen vacancies in amorphous Ga₂O₃", "cell": {"name": "cell 8, site 156", "atoms_with_no_defect": "Ga72 O108", "side_Å": 12.96, "film's_density_g/cm³": 5.26}, "charge": "+1", "hydrogen_is": "H on metal", "metals_about_the_vacant_site_in_the_perfect_film": "Ga3", "atoms_within_4_Å_of_the_defect_or_described_below,_by_their_numbers_in_this_cell,_xyz_in_Å": "the vacant site: 0.15 -0.27 0.25; H 179: 0.00 0.00 0.00; Ga 56: -1.33 0.84 -0.18; Ga 20: 0.86 -1.37 2.04; O 150: 1.98 0.03 1.62; O 95: -2.38 -0.76 -0.47; O 170: -0.48 -2.53 1.29; Ga 14: 1.41 -1.29 -1.81; O 91: 0.65 0.15 -2.57; Ga 1: -1.45 -2.33 -0.30; O 110: 0.52 2.69 0.29; O 172: -0.04 -2.43 -1.47; O 151: -1.86 1.58 1.40; Ga 68: 1.82 1.88 1.33; O 158: 2.90 -1.29 -0.75; O 135: -1.84 2.20 -1.29; O 161: -0.12 -0.69 3.46; Ga 58: -1.38 0.72 3.01; Ga 39: 3.53 -0.17 0.56; O 98: 0.13 2.03 2.84; O 163: 3.23 1.61 0.07; O 108: 2.11 -2.66 2.16; Ga 18: -0.78 3.23 1.62; O 173: -2.65 -0.75 2.84; Ga 50: -0.79 -0.13 -3.81", "atoms": [{"line": "O 1s of atom 170", "is": "the most changed O within 4 Å", "neighbours_(and_how_many_O_each_metal_has)": "Ga at 1.87 Å (4 O), Ga at 1.88 Å (4 O), Ga at 1.92 Å (4 O)", "from_the_defect_Å": 2.56, "in_the_perfect_film": "Ga at 1.83 Å (4 O), Ga at 1.85 Å (4 O), Ga at 2.01 Å (5 O)", "moved_from_there_Å": 0.12, "initial-state_shift_in_r²SCAN_eV": 0.91, "of_which_the_change_from_the_perfect_film_eV": 0.61, "shift_with_the_hole_eV": {"r²SCAN": 0.89, "LAK": 0.91, "HSE06": 0.92}}, {"line": "Ga 2p of atom 56", "is": "the nearest metal to an H on metal", "neighbours": "O at 1.83, 1.83 and 1.94 Å; H at 1.58 Å; nearest metal Ga at 3.05 Å", "from_the_defect_Å": 1.58, "in_the_perfect_film": "O at 1.81, 1.84, 1.90 and 1.90 Å; nearest metal Ga at 3.07 Å", "moved_from_there_Å": 0.07, "initial-state_shift_in_r²SCAN_eV": -0.05, "of_which_the_change_from_the_perfect_film_eV": -0.11, "shift_with_the_hole_eV": {"r²SCAN": -0.22, "LAK": -0.23, "HSE06": -0.24}}], "other_atoms_within_4_Å": {"columns": "the atom (and its neighbours), its distance from the defect in Å, its initial-state shift in r²SCAN, and the change in that from the perfect film, in eV", "rows": ["Ga 20 (4 O, was 5 O) 2.22 0.46 0.46", "O 150 (Ga3) 2.31 0.37 0.54", "O 95 (Ga3) 2.55 0.71 0.12", "Ga 14 (4 O) 2.62 0.53 0.33", "O 91 (Ga3) 2.65 0.62 0.18", "Ga 1 (4 O) 2.66 0.42 0.20", "O 110 (Ga3) 2.76 0.53 0.06", "O 172 (Ga3) 2.76 0.43 0.15", "O 151 (Ga3) 2.81 -0.49 -0.07", "Ga 68 (5 O) 2.94 -0.02 0.09", "O 158 (Ga3) 3.11 0.36 0.07", "O 135 (Ga3) 3.15 -0.21 -0.05", "O 161 (Ga3) 3.25 0.48 0.21", "Ga 58 (5 O) 3.31 -0.01 0.03", "Ga 39 (4 O) 3.40 0.18 0.07", "O 98 (Ga4) 3.47 -0.11 0.00", "O 163 (Ga3) 3.61 0.03 0.06", "O 108 (Ga3) 3.64 -0.11 0.26", "Ga 18 (5 O) 3.70 0.02 -0.02", "O 173 (Ga3) 3.84 -0.07 0.06", "Ga 50 (4 O) 3.89 0.01 0.07"]}, "initial-state_shifts_in_r²SCAN_of_the_cell's_107_O": {"mean_change_from_the_perfect_film_of_the_14_within_4_Å_eV": 0.16, "greatest_eV": {"here": 0.91, "at_the_same_sites_in_the_perfect_film": 0.71}, "number_over_+0.8_eV": {"here": 1, "at_the_same_sites_in_the_perfect_film": 0}}, "rough_addition_to_the_shifts_beside_the_defect_if_it_were_alone,_with_no_background_or_free_carriers,_as_a_point_charge_in_the_film's_calculated_static_permittivity_eV": 0.23, "mean_seconds_for_one_hole_on_16_vCPUs,_with_the_last_two_starting_from_r²SCAN's_orbitals": {"the start in PBEsol": 257, "r²SCAN": 315, "LAK": 316, "HSE06": 2334}, "run_times": ["r²SCAN ground state, with core levels and field gradients, in VASP, 2 runs (180 atoms): 522 to 736 s each on 16 vCPUs (AMD EPYC, Intel Xeon).", "single points with a core hole in r²SCAN, then LAK, then HSE06, in VASP, 2 runs (180 atoms): 2,453 to 3,995 s each on 16 vCPUs (AMD EPYC).", "LAK ground state, with core levels and field gradients, in VASP (180 atoms): 686 s on 16 vCPUs (AMD EPYC).", "HSE06 ground state, with core levels and field gradients, in VASP (180 atoms): 3,499 s on 16 vCPUs (AMD EPYC)."]}